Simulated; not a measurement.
{"formula": "HfZr4Co5", "space_group": "P4/mmm", "property": "magnetic moments under pressure", "method": {"name": "r²SCAN, from cells of slightly less and more volume with the shape and atoms relaxed, at 0 K", "program": "dft", "known_error": "In our tests of r²SCAN on three strongly magnetic metals, the net moment's fall with pressure was within 12% of the measured one in two of them, but three times too small in YFe₂, and in 29 crystals whose d ln m/d ln V was 1 or more, another meta-GGA found no magnetic order in half, and typically differed by a factor of two in the rest."}, "notes": ["The values leave out spin–orbit coupling.", "The remaining notes are on the crystal's structure and ground state.", "r²SCAN puts the magnetic metals Cr, Fe and Co too low in energy beside many of their compounds, so one that has been made can seem unstable, most of all where that element is among its competing phases.", "r²SCAN can give a metal moments that are too large, or that the real one lacks, and can choose the wrong order."], "values": {"log_moment_slope_with_log_volume": 1.66, "hydrostatic_bulk_modulus_GPa": 136}, "structure": {"cell": {"a": 3.201, "c": 15.995}, "sites": [["Hf", "1a", 0, 0, 0], ["Zr", "2g", 0, 0, 0.1989], ["Zr", "2g", 0, 0, 0.3997], ["Co", "1d", 0.5, 0.5, 0.5], ["Co", "2h", 0.5, 0.5, 0.0973], ["Co", "2h", 0.5, 0.5, 0.2989]], "relaxed_in": "r²SCAN", "starting_structure": "a calculated one from the Alexandria database"}, "ground_state": {"method": "r²SCAN", "program": "dft", "energy_above_hull_meV_per_atom": 1, "magnetic_order": "ferromagnetic"}, "notes_on_the_results": {"notes": ["With 2% less and more volume (steps of 0.02 in ln V), and the shape and atoms relaxed, in the same magnetic order, the pressure changes by +2.83 and −2.62 GPa, which is a bulk modulus of 136 GPa. Each 1% of volume changes a by 0.33% and c by 0.34%.", "The integral of the spin density's size, which is 1.00 μB per atom, changes by −3.34% when squeezed and by +3.29% when stretched, so d ln m/d ln V is 1.66. The net moment changes by −0.007 and +0.006 μB per formula unit."]}, "run_times": {"this_property": ["r²SCAN relaxation in a fixed cell, 5 runs (10 atoms, 512 k-points, spin-polarised): from 17 s to 44 s (both of those: 1 step) on 16 vCPUs (Intel Xeon), summing to 2.8 min."]}}